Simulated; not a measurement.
{"formula": "FrUCl6", "space_group": "R-3m", "property": "orbital make-up of the electronic states", "method": {"name": "r²SCAN+U (U = 1 eV on uranium), with Löwdin's projections of the states", "program": "dft", "known_error": "We haven't tested it with a U on an f shell, and without a U another choice of orbitals often changes a share by 10 to 60% of itself, and typically moves a centre by 0.1 eV, or by 0.3 for an early metal's d and 0.7 for a metal's p."}, "notes": ["The DFT code projects the states on free atoms' orbitals, made orthogonal by Löwdin's method, and our own script averages over energy, so counts and shares are approximate.", "A shell's centre is the mean energy of the middle 80% of its filled states, over all its element's atoms, and its marks are the means around their 10% and 90% points. Its count includes its share of the bonds, so a formally empty shell has one too.", "Energies are from the valence-band top, and states are counted down to −12 eV, or −17 for U 6d and Cl 3p. A shell may have gaps between its marks, so its centre is a mean and needn't be a level. Weight in a distant band can pull a mark far out, and the centre too.", "The U lowers the filled states of the shell that it acts on and raises the empty ones, so these figures depend on its size.", "In reality the 5f states of U are much changed by spin–orbit coupling and by correlation, which are left out, so their figures are only a rough guide.", "The shares of the highest filled and the lowest empty state are means over any states that are degenerate with them. Those within 0.3 eV can differ, since a flatter band nearby can outweigh that state.", "The rest of the states lies in shells that aren't named, such as most elements' outer s, or in no orbital, as between the atoms. Most metals' empty p shells aren't projected on, so their neighbours' counts and shares take in part of that weight.", "The d shell of U is wide enough to take in part of the neighbours' states, so its weight in the filled states can be too high.", "The remaining notes are on the crystal's structure and ground state.", "Nearly all the compounds of Fr from which the hull is built are copies of like elements' compounds, so a missing competing phase is likelier than usual.", "The ground state's moments on uranium are the spins alone, without the orbital moments that spin–orbit coupling brings. The real moments on uranium, and their order, may be quite different, or they may vanish.", "In our tests on UO₂, CeO₂ and CeF₃, the gap in r²SCAN+U was about 1 to 3 eV too narrow (against the measured gaps in Chen and Kaltsoyannis, J. Phys. Chem. C 126, 11426, 2022; Lukens et al., Chemical Science, 2023; and Itoh et al., Journal of Luminescence, 2009).", "With spin–orbit coupling a gap in r²SCAN+U is usually too narrow, so it needn't be nearer the real one than the gap without.", "r²SCAN+U can choose the wrong magnetic order, or give one to a crystal that really has none."], "caution": "The crystal's structure or ground state is in some doubt; see the notes after the results.", "values": {"filled_shells": {"U 6d": {"electrons_per_atom": 2.5, "centre_eV": null, "lower_mark_eV": null, "upper_mark_eV": -1.8}, "U 5f": {"electrons_per_atom": 2.6, "centre_eV": -0.74, "lower_mark_eV": -1.4, "upper_mark_eV": 0.0}, "Cl 3p": {"electrons_per_atom": 5.3, "centre_eV": -1.34, "lower_mark_eV": -2.5, "upper_mark_eV": -0.5}}, "shares_within_0.3_eV_of_the_valence_band_top_percent": {"U 5f": 59, "Cl 3p": 41}, "shares_within_0.3_eV_of_the_conduction_band_bottom_percent": {"U 5f": 74, "Cl 3p": 23, "the rest": 3}, "shares_of_the_highest_filled_state_percent": {"U 5f": 99}, "shares_of_the_lowest_empty_state_percent": {"U 5f": 77, "Cl 3p": 20, "the rest": 3}}, "structure": {"cell": {"a": 10.117, "c": 9.413}, "sites": [["Fr", "3a", 0, 0, 0], ["U", "3b", 0, 0, 0.5], ["Cl", "18h", 0.1169, 0.8831, 0.6584]], "relaxed_in": "r²SCAN+U (U = 1 eV on uranium)", "starting_structure": "a guess, made by putting other elements into another crystal's structure, with its cell estimated from like compounds, by learned potentials and a fit to DFT's volumes"}, "ground_state": {"method": "r²SCAN+U", "program": "dft", "energy_above_hull_meV_per_atom": 0, "magnetic_order": "antiferromagnetic", "kind_of_order_is_decided_in_this_method": false}, "notes_on_the_results": {"notes": ["Part of U 6d lies far down, among the s bands, which pull its lower mark down to −13.8 eV, and can pull its centre too, which comes out at −4.51 eV, so neither is given as a value.", "The remaining notes are on the crystal's structure and ground state.", "The magnetic order is undecided, since the lowest states are too close to rank with confidence.", "The gap depends on the order: in r²SCAN+U and on the same k-points, another state, with a net moment of 1.0 μB per formula unit, has a gap that is 0.05 eV narrower.", "The electrons with a U may settle in several states, and this is the lowest that a search found in this cell."]}, "run_times": {"this_property": ["r²SCAN+U single point with density of states (16 atoms, 36 k-points, 378-point k-mesh for the density of states, spin-polarised): 2.7 min on 16 vCPUs (Intel Xeon)."]}}